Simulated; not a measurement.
{"formula": "MnGeO3", "space_group": "Pbca", "property": "relaxed structure and ground state", "method": {"name": "r²SCAN", "program": "VASP 6.6.1", "in_general": "The crystal is relaxed with density functional theory in VASP, a plane-wave PAW code, using r²SCAN, a meta-GGA functional, with spin. DFT starts from a learned potential's guess (PET-MAD or PET-OMat) where that lies near the starting structure, and from the starting structure too where the guess goes far. A few collinear magnetic orders are tried wherever a moment survives, and the relaxation keeps the starting symmetry unless such an order lowers it. All this is at 0 K, for perfectly ordered crystals, without zero-point energy, spin–orbit coupling, a Hubbard U or long-range dispersion forces. VASP gives the energies, forces and stresses, and our own optimiser moves the atoms and the cell, with the stress corrected for the finite cutoff."}, "structure": {"cell": {"a": 5.473, "b": 19.322, "c": 9.256}, "sites": [["Mn", "8c", 0.1388, 0.1234, 0.1531], ["Mn", "8c", 0.1492, 0.1225, 0.5143], ["Ge", "8c", 0.0384, 0.7293, 0.6572], ["Ge", "8c", 0.2015, 0.0277, 0.8369], ["O", "8c", 0.0255, 0.6806, 0.1611], ["O", "8c", 0.0465, 0.6897, 0.4893], ["O", "8c", 0.1122, 0.5552, 0.6855], ["O", "8c", 0.1769, 0.5692, 0.9854], ["O", "8c", 0.1782, 0.1934, 0.7217], ["O", "8c", 0.1968, 0.5629, 0.3387]], "relaxed_in": "r²SCAN", "starting_structure": "a calculated one from the Materials Project", "before_relaxation": {"space_group": "Pbca", "cell": {"a": 5.474, "b": 19.251, "c": 9.21}, "sites": [["Mn", "8c", 0.1404, 0.1235, 0.1537], ["Mn", "8c", 0.1486, 0.1225, 0.5171], ["Ge", "8c", 0.0368, 0.7293, 0.6567], ["Ge", "8c", 0.1989, 0.0273, 0.8374], ["O", "8c", 0.0247, 0.6803, 0.16], ["O", "8c", 0.0458, 0.6894, 0.4887], ["O", "8c", 0.1146, 0.555, 0.6852], ["O", "8c", 0.1773, 0.5692, 0.9854], ["O", "8c", 0.1793, 0.1936, 0.7212], ["O", "8c", 0.1948, 0.5635, 0.3398]]}}, "values": {"volume_Å3_per_atom": 12.24, "density_g_per_cm3": 4.77, "formation_energy_eV_per_atom": -1.877, "cohesive_energy_eV_per_atom": 4.98, "band_gap_eV": 1.09, "least_direct_gap_eV": 1.14, "magnetic_order": "antiferromagnetic", "net_spin_moment_μB_per_formula_unit": 0.0, "largest_atomic_spin_moment_μB": 4.15}, "notes_on_the_results": {"notes": ["Relaxed MnGeO₃: space group Pbca, 80 atoms in the primitive cell, 12.24 Å³ per atom, 4.77 g/cm³", "Neighbours: Mn1 has 6 O at 2.10 to 2.26 Å [MnO₆ octahedron, angles 80 to 99°]. Mn2 has 6 O at 2.06 to 2.43 Å [MnO₆ octahedron, uneven bonds, angles 71 to 110°]. Ge1 and Ge2 have 4 O at 1.73 to 1.81 Å [GeO₄ tetrahedron, angles 96 to 118°]. O1 and O6 have 1 Ge at 1.74 to 1.75 Å and 3 Mn at 2.14 to 2.26 Å. O2 and O4 have 1 Ge at 1.73 Å and 2 Mn at 2.06 to 2.13 Å. O3 and O5 have 2 Ge at 1.77 to 1.81 Å (122 to 129° apart) and 1 Mn at 2.36 to 2.43 Å. The shortest Mn–Ge distance is 2.99 Å, Mn–Mn 3.10 Å and Ge–Ge 3.17 Å.", "Formation energy: −1.877 eV per atom, from antiferromagnetic δ-Mn (space group Im-3m, lower in r²SCAN than its usual form), Ge (space group Fd-3m) and O₂ molecules.", "Magnetism: antiferromagnetic, with no net moment. Spins are opposed in all of the Mn1–Mn2 pairs at 3.10 Å and in all at 3.19 Å. The spins form (120) layers 1.0 to 1.4 Å apart, two up and two down. The moments within atomic spheres, whose radii are about 0.4 of each atom's shortest bond and so grow with it, are Mn1 ±4.15, Mn2 ±4.11 μB. A doubled cell would be over our limit of 80 atoms, so spins that are one cell apart were parallel in every start.", "This is the lowest state found from eight collinear starts. On the structure relaxed from parallel spins, rougher runs with fewer k-points give the states these energies in meV per Mn, by the share of pairs that are opposed: this order (all of Mn1–Mn2 at 3.13 Å, all of Mn1–Mn1 at 3.27 Å, all of Mn2–Mn2 at 5.01 Å and half of Mn1–Mn2 at 5.06 Å), −14.0; all of Mn1–Mn2 at 3.13 Å, all of Mn1–Mn1 at 3.27 Å, all of Mn2–Mn2 at 5.01 Å and none of Mn1–Mn2 at 5.06 Å, −13.9; all of Mn1–Mn2 at 3.13 Å, none of Mn1–Mn1 at 3.27 Å, all of Mn2–Mn2 at 5.01 Å and none of Mn1–Mn2 at 5.06 Å, −13.1; parallel, 0. With each relaxed and with the full k-points, this state lies 15.2 meV per Mn below parallel spins. The list leaves out further states, from −12.3 up.", "Band gap (r²SCAN): 1.09 eV, indirect, from the zone-boundary point k = (0.5, 0, 0) to Γ. The least direct gap is 1.14 eV, at Γ. Here k is in the reciprocal axes of the conventional cell."]}, "run_times": {"this_calculation": ["The learned potential PET-OMat, first guess at the structure, which DFT may not use (80 atoms): 13 s on 4 vCPUs (AMD EPYC).", "VASP, r²SCAN single point, 12 runs (80 atoms, spin-polarised): from 34 min (6 k-points, light settings) to 3.0 h (24 k-points) on 16 vCPUs, summing to 17 h.", "VASP, r²SCAN single point (80 atoms, 48 k-points, spin-polarised): 4.7 h on 32 vCPUs (AMD EPYC).", "The learned potential PET-OMat, finite-difference Hessian to precondition DFT's relaxation, 3 runs (80 atoms): 19 to 21 s each on 4 vCPUs (AMD EPYC), summing to 59 s.", "VASP, r²SCAN relaxation, 3 runs (80 atoms, spin-polarised, 3 steps): from 59 min (6 k-points) to 2.6 h (12 k-points) on 32 vCPUs (AMD EPYC), summing to 5.9 h.", "VASP, r²SCAN single point with band energies (80 atoms, 24 k-points, bands at 37 k-points, spin-polarised): 5.1 h on 32 vCPUs (AMD EPYC).", "Together these used 775 vCPU-hours."]}}